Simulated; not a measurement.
{"material": "NbB₂ on Si(001)", "family": "metallic compounds on silicon and germanium", "design": {"semiconductor": "Si", "face": "(001)", "contact": "NbB2"}, "name": "NbB₂ on Si(001)", "semiconductor": "Si", "semiconductor_face": "(001)", "contact": "NbB2", "contact_structure": "AlB₂ type", "contact_space_group": "P6/mmm", "spin": "none, so any magnetic order is left out", "terminating_element": null, "segregated_element": null, "method": "Periodic cells of alternating semiconductor and contact, each with two interfaces and its own orientation of the contact, which takes the strain. The learned potential PET-MAD chose each cell's endings and arrangement. Our DFT code then relaxed all but the semiconductor's middle in r²SCAN (PAW, 480 eV). A barrier joins r²SCAN's Fermi level to the bulk's HSE06 band edges through the electrostatic potential in that middle, with spin–orbit coupling in the valence edge. It and the interface energy are means of the cell's two interfaces. The interface energy is against the bulk semiconductor and the strained contact, whose strain energy is the learned potential's, at the chemical potentials given, which are in the middle of any range that is left free, and against the pure element for any added atoms. That with no reservoir has each cell at the potentials that favour it least, of those that the two crystals allow. A relaxation has settled once its forces are under 0.12 eV/Å and the next step promises under 0.03 eV, or once they are under 0.35 eV/Å and two steps have gained under 0.03 eV.", "check_against_measurements": {"summary": "This method failed its comparison with measurements on such contacts. Against published barriers of 12 compound contacts on Si and Ge, half of them sputtered nitrides and most with one reading, it was 0.30 eV off (root mean square). The difference between two contacts was 0.36 eV off, which is worse than the 0.26 eV of predicting none, and had the right sign in only 7 of 18 pairs that differ by 0.2 eV or more. Three of the nitrides, including the worst miss, had an amorphous layer at the interface, which the calculation lacks, but it fails without them too. SiGe and interface energies are unchecked. So these values are this method's, and aren't known to be a real contact's.", "properties": {}}, "notes": ["every interface is clean and at 0 K; the search lets the outer 3 to 4 Å of each crystal mix, which for a reactive metal can take up most or all of the contact, as that may be only 11 Å thick", "the search is short and can miss the lowest arrangement, and the barriers have no image lowering or band bending", "the k-mesh is shifted to leave out the zone's centre, so states at a band's very edge aren't sampled; a negative barrier means that the Fermi level lies in the band, and its size is rough", "VASP supplied the band edges' small steps from the k-mesh to the true extrema, and the spin–orbit shift"], "electron_barrier_eV": 0.42, "hole_barrier_eV": 0.7, "hse06_band_gap_eV": 1.12, "interface_energy_J_per_m2": 1.61, "interface_energy_with_no_reservoir_J_per_m2": 2.52, "values_are": "means over the cells", "cells_without_a_result": 0, "barrier_standard_error_eV": 0.08, "barrier_standard_error_is": "from the 0.14 eV by which such a contact's cells usually scatter", "chemical_potentials_against_the_elements_eV": {"Si": 0.0, "Nb": -1.13, "B": -0.57}, "cells": [{"contact_face": "(0001)", "contact_strains_percent": [1.2, -2.6], "area_angstrom2": 74.0, "formula": "B72Nb47Si74", "electron_barrier_eV": 0.37, "hole_barrier_eV": 0.75, "interface_energy_J_per_m2": 1.62, "rough_electron_barriers_at_the_semiconductors_upper_and_lower_faces_from_the_field_in_its_middle_eV": [0.54, 0.2], "depth_of_the_deepest_atom_whose_bonding_differs_from_the_bulks_angstrom": 4.3, "k_mesh": [6, 2, 1], "largest_force_eV_per_angstrom": 0.07, "relaxation_settled": true, "thickest_mixed_layer_angstrom": 0.7, "contact_atoms": 119, "contact_atoms_over_3.6_angstrom_from_the_semiconductors": 98, "structure_from_the_learned_potential": {"lattice_angstrom": [[3.846, 3.846, 0.0], [-11.539, 7.693, 0.0], [-3.149, 4.906, 35.358]], "species": ["B", "B", "B", "B", "B", "B", "B", "B", "B", "B", "B", "B", "B", "B", "B", "B", "B", "B", "Nb", "Nb", "Nb", "Nb", "Nb", "Nb", "Nb", "Nb", "Nb", "Si", "Si", "Si", "Si", "Si", "Si", "Si", "Nb", "Si", "Si", "Si", "Si", "Si", "Si", "Si", "Si", "Si", "Si", "Si", "Si", "Si", "Si", "Si", "Si", "Si", "Si", "Si", "Si", "Si", "Si", "Si", "Si", "Si", "Si", "Si", "Si", "Si", "Si", "Si", "Si", "Si", "Si", "Si", "Si", "Si", "Si", "Si", "Si", "Si", "Si", "Si", "Si", "Si", "Si", "Si", "Si", "Si", "Si", "Si", "Si", "Si", "Si", "Si", "Si", "Si", "Si", "Si", "Si", "Nb", "Si", "Si", "Si", "Si", "Si", "Si", "Si", "Nb", "Nb", "Nb", "Nb", "Nb", "Nb", "Nb", "Nb", "Nb", "B", "B", "B", "B", "B", "B", "B", "B", "B", "B", "B", "B", "B", "B", "B", "B", "B", "B", "Nb", "Nb", "Nb", "Nb", "Nb", "Nb", "Nb", "Nb", "Nb", "B", "B", "B", "B", "B", "B", "B", "B", "B", "B", "B", "B", "B", "B", "B", "B", "B", "B", "Nb", "Nb", "Nb", "Nb", "Nb", "Nb", "Nb", "Nb", "Nb", "B", "B", "B", "B", "B", "B", "B", "B", "B", "B", "B", "B", "B", "B", "B", "B", "B", "B", "Nb", "Nb", "Nb", "Nb", "Nb", "Nb", "Nb", "Nb", "Nb"], "cartesian_positions_angstrom": [[-9.128, 8.528, -12.604], [-10.422, 7.235, -12.604], [-1.861, 5.097, -12.57], [-2.298, 6.819, -12.567], [1.966, 2.551, -12.586], [-4.856, 4.259, -12.561], [3.249, 3.83, -12.584], [-6.134, 9.357, -12.577], [-3.145, 3.822, -12.557], [-7.401, 8.094, -12.577], [-5.289, 5.971, -12.548], [-4.425, 8.933, -12.56], [-6.971, 6.383, -12.561], [-2.713, 2.108, -12.547], [-4.008, 7.247, -12.538], [-1.024, 1.693, -12.548], [-0.153, 4.666, -12.525], [0.261, 2.977, -12.526], [-8.692, 6.798, -11.074], [-0.592, 6.369, -11.023], [0.7, 1.25, -11.039], [-3.563, 5.545, -10.994], [-7.869, 9.811, -11.031], [-6.557, 4.694, -10.964], [-1.488, 3.386, -10.923], [1.596, 4.261, -10.926], [-5.705, 7.673, -10.873], [-7.77, 8.245, -9.088], [-5.053, 5.659, -8.947], [-6.24, 10.07, -8.979], [-0.664, 1.805, -8.96], [0.742, 5.928, -8.93], [-2.007, 5.747, -8.876], [1.818, 2.05, -8.843], [-7.586, 5.874, -8.399], [-5.642, 7.763, -7.743], [-1.931, 3.783, -7.592], [1.884, 4.014, -7.602], [-1.928, 7.669, -7.503], [-9.618, 7.837, -7.302], [3.763, 3.856, -6.088], [-3.842, 7.724, -6.14], [-7.574, 7.65, -6.126], [-0.023, 3.847, -6.156], [-3.841, 3.853, -6.131], [0.0, 1.923, -4.76], [-7.693, 5.77, -4.76], [-7.693, 9.616, -4.76], [0.0, 5.77, -4.76], [-3.846, 5.77, -4.76], [-5.77, 9.616, -3.4], [-1.923, 5.77, -3.4], [-5.77, 5.77, -3.4], [1.923, 1.923, -3.4], [-1.923, 1.923, -3.4], [-9.616, 7.693, -2.04], [-1.923, 7.693, -2.04], [-5.77, 7.693, -2.04], [1.923, 3.846, -2.04], [-1.923, 3.846, -2.04], [-3.846, 7.693, -0.68], [0.0, 3.846, -0.68], [-3.846, 3.846, -0.68], [-7.693, 7.693, -0.68], [3.846, 3.846, -0.68], [-7.693, 5.77, 0.68], [0.0, 5.77, 0.68], [-3.846, 5.77, 0.68], [-7.693, 9.616, 0.68], [0.0, 1.923, 0.68], [-1.923, 5.77, 2.04], [1.923, 1.923, 2.04], [-1.923, 1.923, 2.04], [-5.77, 5.77, 2.04], [-5.77, 9.616, 2.04], [-1.923, 7.693, 3.4], [1.923, 3.846, 3.4], [-1.923, 3.846, 3.4], [-5.77, 7.693, 3.4], [-9.616, 7.693, 3.4], [0.0, 3.846, 4.76], [-7.693, 7.693, 4.76], [3.846, 3.846, 4.76], [-3.846, 3.846, 4.76], [-3.846, 7.693, 4.76], [-0.011, 5.77, 6.108], [-7.704, 9.636, 6.146], [0.149, 1.902, 6.106], [-3.969, 5.763, 6.165], [-7.716, 5.763, 6.072], [-5.754, 9.576, 7.425], [-9.573, 9.483, 7.635], [-5.913, 5.797, 7.581], [-1.784, 1.785, 7.324], [-2.406, 5.936, 7.918], [-0.018, 5.696, 8.694], [-9.084, 7.476, 8.934], [-5.905, 7.755, 8.917], [-4.096, 4.472, 9.033], [-1.756, 3.615, 8.986], [-3.096, 7.954, 9.009], [1.591, 3.701, 8.956], [0.163, 0.391, 9.124], [-2.463, 6.112, 10.952], [1.796, 1.87, 11.022], [-5.474, 5.298, 11.081], [-7.567, 7.472, 11.056], [-1.211, 1.055, 11.111], [-6.7, 10.46, 11.098], [-0.287, 4.03, 11.098], [-4.578, 8.285, 11.11], [-3.283, 3.176, 11.165], [3.099, 3.167, 12.631], [-4.154, 6.584, 12.631], [-5.037, 3.592, 12.64], [-8.013, 9.156, 12.629], [-2.873, 7.853, 12.646], [0.121, 2.316, 12.65], [0.548, 0.61, 12.654], [-3.734, 4.896, 12.66], [-0.761, 5.734, 12.66], [-9.289, 7.878, 12.652], [-7.157, 5.739, 12.658], [-8.853, 6.17, 12.654], [1.4, 3.587, 12.671], [-5.869, 7.017, 12.662], [-6.301, 8.725, 12.658], [-2.023, 4.466, 12.67], [-1.582, 2.757, 12.699], [0.957, 5.301, 12.698], [-1.162, 1.029, 14.34], [1.828, 1.885, 14.332], [-3.313, 3.178, 14.346], [-0.311, 4.026, 14.346], [-5.446, 5.31, 14.33], [-2.455, 6.166, 14.355], [-7.58, 7.45, 14.324], [-4.585, 8.297, 14.329], [-6.724, 10.436, 14.326], [0.545, 0.606, 16.032], [-8.004, 9.154, 16.029], [-1.596, 2.743, 16.035], [1.4, 3.598, 16.033], [-3.737, 4.884, 16.034], [-0.74, 5.738, 16.034], [-5.872, 7.02, 16.028], [-2.88, 7.878, 16.031], [-8.861, 6.164, 16.027], [3.107, 3.168, 16.032], [-9.288, 7.87, 16.03], [0.969, 5.308, 16.035], [0.115, 2.314, 16.033], [-5.019, 3.601, 16.035], [-2.027, 4.452, 16.035], [-7.155, 5.738, 16.028], [-4.167, 6.592, 16.032], [-6.298, 8.726, 16.028], [-1.165, 1.034, 17.73], [1.827, 1.888, 17.723], [-3.307, 3.174, 17.725], [-0.312, 4.027, 17.72], [-5.445, 5.312, 17.726], [-2.453, 6.166, 17.716], [-7.579, 7.447, 17.724], [-4.589, 8.303, 17.726], [-6.722, 10.437, 17.724], [0.547, 0.606, 19.418], [-8.003, 9.154, 19.422], [-1.594, 2.746, 19.415], [1.399, 3.598, 19.415], [-3.735, 4.884, 19.417], [-0.743, 5.736, 19.416], [-5.871, 7.022, 19.421], [-2.88, 7.876, 19.418], [-8.861, 6.165, 19.423], [3.108, 3.167, 19.419], [-9.287, 7.871, 19.422], [0.966, 5.307, 19.416], [0.116, 2.315, 19.415], [-5.019, 3.6, 19.417], [-2.025, 4.455, 19.417], [-7.156, 5.737, 19.421], [-4.165, 6.592, 19.418], [-6.298, 8.728, 19.423], [-1.161, 1.032, 21.098], [1.827, 1.89, 21.116], [-3.307, 3.173, 21.106], [-0.306, 4.02, 21.109], [-5.448, 5.315, 21.116], [-2.46, 6.172, 21.108], [-7.575, 7.444, 21.124], [-4.588, 8.302, 21.121], [-6.724, 10.441, 21.125]]}, "structure_relaxed_in_r2scan": {"lattice_angstrom": [[3.846, 3.846, 0.0], [-11.539, 7.693, 0.0], [-3.114, 4.895, 35.251]], "species": ["B", "B", "B", "B", "B", "B", "B", "B", "B", "B", "B", "B", "B", "B", "B", "B", "B", "B", "Nb", "Nb", "Nb", "Nb", "Nb", "Nb", "Nb", "Nb", "Nb", "Si", "Si", "Si", "Si", "Si", "Si", "Si", "Nb", "Si", "Si", "Si", "Si", "Si", "Si", "Si", "Si", "Si", "Si", "Si", "Si", "Si", "Si", "Si", "Si", "Si", "Si", "Si", "Si", "Si", "Si", "Si", "Si", "Si", "Si", "Si", "Si", "Si", "Si", "Si", "Si", "Si", "Si", "Si", "Si", "Si", "Si", "Si", "Si", "Si", "Si", "Si", "Si", "Si", "Si", "Si", "Si", "Si", "Si", "Si", "Si", "Si", "Si", "Si", "Si", "Si", "Si", "Si", "Si", "Nb", "Si", "Si", "Si", "Si", "Si", "Si", "Si", "Nb", "Nb", "Nb", "Nb", "Nb", "Nb", "Nb", "Nb", "Nb", "B", "B", "B", "B", "B", "B", "B", "B", "B", "B", "B", "B", "B", "B", "B", "B", "B", "B", "Nb", "Nb", "Nb", "Nb", "Nb", "Nb", "Nb", "Nb", "Nb", "B", "B", "B", "B", "B", "B", "B", "B", "B", "B", "B", "B", "B", "B", "B", "B", "B", "B", "Nb", "Nb", "Nb", "Nb", "Nb", "Nb", "Nb", "Nb", "Nb", "B", "B", "B", "B", "B", "B", "B", "B", "B", "B", "B", "B", "B", "B", "B", "B", "B", "B", "Nb", "Nb", "Nb", "Nb", "Nb", "Nb", "Nb", "Nb", "Nb"], "cartesian_positions_angstrom": [[-9.162, 8.532, -12.582], [-10.457, 7.24, -12.579], [-1.893, 5.106, -12.565], [-2.338, 6.823, -12.572], [1.931, 2.553, -12.565], [-4.894, 4.265, -12.557], [3.214, 3.834, -12.547], [-6.17, 9.364, -12.557], [-3.179, 3.827, -12.536], [-7.437, 8.104, -12.56], [-5.328, 5.974, -12.539], [-4.461, 8.941, -12.553], [-7.007, 6.395, -12.56], [-2.745, 2.12, -12.526], [-4.046, 7.246, -12.524], [-1.061, 1.697, -12.528], [-0.188, 4.674, -12.516], [0.225, 2.987, -12.517], [-8.718, 6.794, -11.069], [-0.655, 6.374, -11.038], [0.67, 1.276, -11.033], [-3.596, 5.556, -10.998], [-7.905, 9.805, -10.981], [-6.597, 4.704, -10.963], [-1.513, 3.394, -10.876], [1.54, 4.273, -10.885], [-5.738, 7.67, -10.814], [-7.832, 8.206, -9.088], [-5.069, 5.613, -8.941], [-6.252, 10.007, -8.97], [-0.697, 1.781, -8.918], [0.59, 5.882, -8.914], [-2.051, 5.78, -8.866], [1.788, 2.02, -8.808], [-7.644, 5.843, -8.381], [-5.685, 7.745, -7.807], [-1.919, 3.731, -7.637], [1.908, 4.017, -7.584], [-1.907, 7.664, -7.458], [-9.602, 7.806, -7.289], [3.765, 3.838, -6.085], [-3.848, 7.736, -6.141], [-7.578, 7.654, -6.109], [-0.018, 3.851, -6.18], [-3.8, 3.853, -6.133], [0.0, 1.923, -4.76], [-7.693, 5.77, -4.76], [-7.693, 9.616, -4.76], [0.0, 5.77, -4.76], [-3.846, 5.77, -4.76], [-5.77, 9.616, -3.4], [-1.923, 5.77, -3.4], [-5.77, 5.77, -3.4], [1.923, 1.923, -3.4], [-1.923, 1.923, -3.4], [-9.616, 7.693, -2.04], [-1.923, 7.693, -2.04], [-5.77, 7.693, -2.04], [1.923, 3.846, -2.04], [-1.923, 3.846, -2.04], [-3.846, 7.693, -0.68], [0.0, 3.846, -0.68], [-3.846, 3.846, -0.68], [-7.693, 7.693, -0.68], [3.846, 3.846, -0.68], [-7.693, 5.77, 0.68], [0.0, 5.77, 0.68], [-3.846, 5.77, 0.68], [-7.693, 9.616, 0.68], [0.0, 1.923, 0.68], [-1.923, 5.77, 2.04], [1.923, 1.923, 2.04], [-1.923, 1.923, 2.04], [-5.77, 5.77, 2.04], [-5.77, 9.616, 2.04], [-1.923, 7.693, 3.4], [1.923, 3.846, 3.4], [-1.923, 3.846, 3.4], [-5.77, 7.693, 3.4], [-9.616, 7.693, 3.4], [0.0, 3.846, 4.76], [-7.693, 7.693, 4.76], [3.846, 3.846, 4.76], [-3.846, 3.846, 4.76], [-3.846, 7.693, 4.76], [-0.008, 5.779, 6.088], [-7.717, 9.635, 6.156], [0.14, 1.909, 6.122], [-3.961, 5.765, 6.176], [-7.723, 5.762, 6.064], [-5.761, 9.567, 7.412], [-9.588, 9.487, 7.671], [-5.915, 5.772, 7.576], [-1.824, 1.853, 7.269], [-2.413, 5.929, 7.957], [-0.019, 5.688, 8.706], [-9.046, 7.424, 8.95], [-5.91, 7.746, 8.9], [-4.088, 4.455, 9.045], [-1.75, 3.625, 8.997], [-3.149, 7.978, 9.033], [1.63, 3.752, 8.964], [0.165, 0.401, 9.095], [-2.489, 6.093, 10.918], [1.811, 1.878, 11.029], [-5.472, 5.271, 11.098], [-7.553, 7.472, 11.058], [-1.185, 1.039, 11.12], [-6.698, 10.473, 11.101], [-0.285, 4.028, 11.114], [-4.595, 8.261, 11.128], [-3.29, 3.166, 11.172], [3.108, 3.162, 12.645], [-4.157, 6.579, 12.643], [-5.036, 3.583, 12.653], [-8.005, 9.15, 12.635], [-2.878, 7.848, 12.655], [0.128, 2.305, 12.659], [0.557, 0.608, 12.669], [-3.733, 4.886, 12.67], [-0.757, 5.725, 12.661], [-9.286, 7.869, 12.66], [-7.162, 5.729, 12.66], [-8.857, 6.165, 12.656], [1.412, 3.585, 12.684], [-5.87, 7.009, 12.67], [-6.303, 8.717, 12.669], [-2.022, 4.456, 12.674], [-1.583, 2.745, 12.702], [0.963, 5.296, 12.702], [-1.163, 1.024, 14.363], [1.831, 1.879, 14.35], [-3.31, 3.171, 14.359], [-0.309, 4.019, 14.36], [-5.442, 5.307, 14.349], [-2.454, 6.158, 14.363], [-7.582, 7.437, 14.357], [-4.585, 8.295, 14.361], [-6.723, 10.429, 14.358], [0.544, 0.602, 16.008], [-8.004, 9.149, 16.006], [-1.592, 2.738, 16.01], [1.399, 3.594, 16.009], [-3.736, 4.878, 16.011], [-0.74, 5.733, 16.008], [-5.868, 7.013, 16.01], [-2.877, 7.872, 16.008], [-8.858, 6.157, 16.01], [3.106, 3.162, 16.012], [-9.29, 7.864, 16.012], [0.972, 5.302, 16.017], [0.117, 2.308, 16.014], [-5.017, 3.598, 16.009], [-2.024, 4.446, 16.013], [-7.152, 5.73, 16.007], [-4.164, 6.586, 16.009], [-6.298, 8.719, 16.011], [-1.169, 1.029, 17.687], [1.826, 1.883, 17.68], [-3.308, 3.167, 17.68], [-0.313, 4.024, 17.681], [-5.444, 5.304, 17.685], [-2.45, 6.161, 17.67], [-7.577, 7.44, 17.676], [-4.586, 8.296, 17.689], [-6.724, 10.427, 17.68], [0.546, 0.601, 19.354], [-8.002, 9.148, 19.353], [-1.594, 2.743, 19.353], [1.399, 3.595, 19.351], [-3.734, 4.88, 19.351], [-0.744, 5.732, 19.348], [-5.867, 7.016, 19.361], [-2.878, 7.87, 19.357], [-8.859, 6.16, 19.355], [3.106, 3.164, 19.354], [-9.288, 7.863, 19.352], [0.965, 5.303, 19.351], [0.115, 2.311, 19.349], [-5.018, 3.594, 19.356], [-2.027, 4.451, 19.349], [-7.153, 5.732, 19.359], [-4.162, 6.585, 19.359], [-6.297, 8.722, 19.356], [-1.166, 1.027, 21.0], [1.824, 1.88, 21.003], [-3.308, 3.168, 21.006], [-0.312, 4.017, 20.998], [-5.446, 5.305, 21.023], [-2.459, 6.164, 21.011], [-7.569, 7.442, 21.006], [-4.589, 8.298, 21.02], [-6.728, 10.432, 21.011]]}}, {"contact_face": "(0001)", "contact_strains_percent": [5.2, 1.2], "area_angstrom2": 44.4, "formula": "B40Nb25Si47", "electron_barrier_eV": 0.48, "hole_barrier_eV": 0.64, "interface_energy_J_per_m2": 1.37, "rough_electron_barriers_at_the_semiconductors_upper_and_lower_faces_from_the_field_in_its_middle_eV": [0.55, 0.4], "depth_of_the_deepest_atom_whose_bonding_differs_from_the_bulks_angstrom": 4.2, "k_mesh": [6, 4, 1], "largest_force_eV_per_angstrom": 0.04, "relaxation_settled": true, "thickest_mixed_layer_angstrom": 0.0, "contact_atoms": 65, "contact_atoms_over_3.6_angstrom_from_the_semiconductors": 50, "structure_from_the_learned_potential": {"lattice_angstrom": [[3.846, 3.846, 0.0], [-7.693, 3.846, 0.0], [3.897, 0.234, 36.072]], "species": ["Nb", "Nb", "Nb", "Nb", "Nb", "B", "B", "B", "B", "B", "B", "B", "B", "B", "B", "Nb", "Nb", "Nb", "Nb", "Nb", "Si", "Si", "Si", "Si", "Si", "Si", "Si", "Si", "Si", "Si", "Si", "Si", "Si", "Si", "Si", "Si", "Si", "Si", "Si", "Si", "Si", "Si", "Si", "Si", "Si", "Si", "Si", "Si", "Si", "Si", "Si", "Si", "Si", "Si", "Si", "Si", "Si", "Si", "Si", "Si", "Si", "Si", "Si", "Si", "Si", "Si", "Si", "Nb", "Nb", "Nb", "Nb", "Nb", "B", "B", "B", "B", "B", "B", "B", "B", "B", "B", "Nb", "Nb", "Nb", "Nb", "Nb", "B", "B", "B", "B", "B", "B", "B", "B", "B", "B", "Nb", "Nb", "Nb", "Nb", "Nb", "B", "B", "B", "B", "B", "B", "B", "B", "B", "B"], "cartesian_positions_angstrom": [[-1.199, 2.843, -14.276], [-3.515, 5.152, -14.258], [1.885, 3.608, -14.269], [-0.435, 5.921, -14.263], [-6.578, 4.375, -14.257], [0.102, 4.135, -12.641], [-1.73, 4.647, -12.619], [-3.01, 3.368, -12.621], [-2.49, 1.549, -12.631], [-2.234, 6.433, -12.606], [-0.678, 1.033, -12.634], [-4.795, 3.856, -12.598], [-5.301, 5.678, -12.609], [0.618, 2.324, -12.614], [-4.023, 6.935, -12.59], [-1.187, 2.831, -11.166], [-3.538, 5.162, -11.061], [-0.427, 5.888, -11.072], [-6.586, 4.401, -11.09], [1.89, 3.636, -11.046], [-0.36, 1.369, -9.172], [-0.169, 4.157, -9.175], [-5.254, 5.638, -8.979], [-2.575, 2.366, -9.029], [-2.197, 5.881, -8.928], [1.961, 3.847, -7.762], [-5.755, 3.873, -7.476], [-1.994, 3.993, -7.412], [-3.891, 3.851, -6.05], [3.827, 3.858, -6.156], [0.042, 3.832, -6.165], [-3.846, 5.77, -4.76], [0.0, 1.923, -4.76], [0.0, 5.77, -4.76], [-1.923, 1.923, -3.4], [-1.923, 5.77, -3.4], [1.923, 1.923, -3.4], [-1.923, 3.846, -2.04], [-5.77, 3.846, -2.04], [1.923, 3.846, -2.04], [3.846, 3.846, -0.68], [0.0, 3.846, -0.68], [-3.846, 3.846, -0.68], [0.0, 1.923, 0.68], [0.0, 5.77, 0.68], [-3.846, 5.77, 0.68], [-1.923, 5.77, 2.04], [1.923, 1.923, 2.04], [-1.923, 1.923, 2.04], [-5.77, 3.846, 3.4], [1.923, 3.846, 3.4], [-1.923, 3.846, 3.4], [0.0, 3.846, 4.76], [-3.846, 3.846, 4.76], [0.0, 0.0, 4.76], [-0.028, 5.767, 6.146], [-3.851, 5.769, 6.084], [0.027, 1.924, 6.147], [-1.924, 1.92, 7.478], [-5.699, 5.753, 7.497], [-1.999, 5.78, 7.493], [-1.992, 3.86, 8.835], [1.99, 3.826, 8.838], [-5.77, 3.841, 8.894], [-0.004, 3.84, 10.068], [-3.864, 3.188, 10.114], [0.014, 0.645, 10.117], [-5.766, 3.842, 11.942], [-2.654, 4.543, 12.026], [2.658, 3.137, 12.028], [0.368, 5.391, 12.109], [-0.364, 2.291, 12.11], [-3.208, 6.399, 13.492], [-4.48, 5.128, 13.492], [-1.422, 5.915, 13.54], [1.426, 1.767, 13.541], [-3.988, 3.349, 13.568], [0.145, 0.486, 13.568], [-2.174, 2.827, 13.589], [-1.668, 1.006, 13.589], [0.91, 3.58, 13.6], [-0.906, 4.101, 13.6], [-5.766, 3.841, 15.198], [-2.696, 4.622, 15.201], [2.704, 3.061, 15.202], [0.382, 5.388, 15.224], [-0.374, 2.294, 15.225], [-2.175, 2.822, 16.862], [0.905, 3.587, 16.862], [-4.484, 5.125, 16.854], [-1.408, 5.899, 16.858], [0.135, 0.506, 16.859], [-0.899, 4.096, 16.862], [-1.666, 1.014, 16.862], [-3.202, 6.404, 16.854], [-3.975, 3.33, 16.858], [1.415, 1.784, 16.86], [-2.689, 4.615, 18.509], [0.387, 5.384, 18.51], [2.699, 3.072, 18.51], [-5.764, 3.843, 18.507], [-0.38, 2.304, 18.51], [-2.175, 2.819, 20.159], [0.902, 3.59, 20.158], [-4.48, 5.127, 20.159], [-1.405, 5.895, 20.16], [0.134, 0.513, 20.158], [-0.896, 4.096, 20.158], [-1.667, 1.02, 20.158], [-3.202, 6.403, 20.158], [-3.97, 3.327, 20.159], [1.411, 1.789, 20.157]]}, "structure_relaxed_in_r2scan": {"lattice_angstrom": [[3.846, 3.846, 0.0], [-7.693, 3.846, 0.0], [3.91, 0.214, 35.97]], "species": ["Nb", "Nb", "Nb", "Nb", "Nb", "B", "B", "B", "B", "B", "B", "B", "B", "B", "B", "Nb", "Nb", "Nb", "Nb", "Nb", "Si", "Si", "Si", "Si", "Si", "Si", "Si", "Si", "Si", "Si", "Si", "Si", "Si", "Si", "Si", "Si", "Si", "Si", "Si", "Si", "Si", "Si", "Si", "Si", "Si", "Si", "Si", "Si", "Si", "Si", "Si", "Si", "Si", "Si", "Si", "Si", "Si", "Si", "Si", "Si", "Si", "Si", "Si", "Si", "Si", "Si", "Si", "Nb", "Nb", "Nb", "Nb", "Nb", "B", "B", "B", "B", "B", "B", "B", "B", "B", "B", "Nb", "Nb", "Nb", "Nb", "Nb", "B", "B", "B", "B", "B", "B", "B", "B", "B", "B", "Nb", "Nb", "Nb", "Nb", "Nb", "B", "B", "B", "B", "B", "B", "B", "B", "B", "B"], "cartesian_positions_angstrom": [[-1.206, 2.86, -14.264], [-3.519, 5.169, -14.25], [1.871, 3.627, -14.252], [-0.446, 5.94, -14.25], [-6.591, 4.39, -14.256], [0.09, 4.154, -12.614], [-1.747, 4.663, -12.605], [-3.02, 3.394, -12.597], [-2.51, 1.57, -12.619], [-2.236, 6.455, -12.593], [-0.684, 1.058, -12.616], [-4.804, 3.879, -12.584], [-5.314, 5.7, -12.591], [0.599, 2.345, -12.598], [-4.041, 6.963, -12.578], [-1.207, 2.852, -11.168], [-3.547, 5.2, -11.073], [-0.456, 5.902, -11.068], [-6.586, 4.426, -11.089], [1.878, 3.672, -11.032], [-0.393, 1.34, -9.191], [-0.211, 4.178, -9.165], [-5.215, 5.59, -9.002], [-2.588, 2.342, -9.002], [-2.204, 5.864, -8.916], [1.932, 3.833, -7.778], [-5.751, 3.875, -7.478], [-1.99, 3.986, -7.389], [-3.896, 3.85, -6.048], [3.824, 3.857, -6.17], [0.039, 3.827, -6.153], [-3.846, 5.77, -4.76], [0.0, 1.923, -4.76], [0.0, 5.77, -4.76], [-1.923, 1.923, -3.4], [-1.923, 5.77, -3.4], [1.923, 1.923, -3.4], [-1.923, 3.846, -2.04], [-5.77, 3.846, -2.04], [1.923, 3.846, -2.04], [3.846, 3.846, -0.68], [0.0, 3.846, -0.68], [-3.846, 3.846, -0.68], [0.0, 1.923, 0.68], [0.0, 5.77, 0.68], [-3.846, 5.77, 0.68], [-1.923, 5.77, 2.04], [1.923, 1.923, 2.04], [-1.923, 1.923, 2.04], [-5.77, 3.846, 3.4], [1.923, 3.846, 3.4], [-1.923, 3.846, 3.4], [0.0, 3.846, 4.76], [-3.846, 3.846, 4.76], [0.0, 0.0, 4.76], [-0.024, 5.77, 6.148], [-3.845, 5.77, 6.077], [0.028, 1.923, 6.148], [-1.922, 1.923, 7.486], [-5.692, 5.747, 7.49], [-1.996, 5.792, 7.49], [-1.996, 3.871, 8.835], [1.996, 3.821, 8.836], [-5.767, 3.846, 8.902], [-0.002, 3.84, 10.065], [-3.864, 3.206, 10.149], [0.024, 0.631, 10.148], [-5.764, 3.843, 11.999], [-2.656, 4.569, 12.059], [2.671, 3.117, 12.06], [0.352, 5.391, 12.127], [-0.34, 2.297, 12.128], [-3.204, 6.4, 13.504], [-4.478, 5.132, 13.507], [-1.402, 5.92, 13.552], [1.412, 1.768, 13.552], [-3.977, 3.348, 13.576], [0.141, 0.493, 13.577], [-2.165, 2.83, 13.573], [-1.668, 1.011, 13.571], [0.91, 3.586, 13.595], [-0.897, 4.102, 13.595], [-5.762, 3.844, 15.212], [-2.688, 4.624, 15.216], [2.701, 3.064, 15.218], [0.387, 5.388, 15.24], [-0.382, 2.301, 15.244], [-2.171, 2.826, 16.836], [0.911, 3.588, 16.841], [-4.479, 5.131, 16.833], [-1.403, 5.898, 16.837], [0.136, 0.51, 16.837], [-0.901, 4.101, 16.842], [-1.665, 1.015, 16.836], [-3.204, 6.404, 16.833], [-3.974, 3.332, 16.838], [1.417, 1.79, 16.841], [-2.683, 4.612, 18.468], [0.392, 5.381, 18.468], [2.7, 3.072, 18.468], [-5.766, 3.846, 18.468], [-0.385, 2.307, 18.476], [-2.173, 2.821, 20.101], [0.907, 3.591, 20.105], [-4.475, 5.127, 20.103], [-1.401, 5.902, 20.104], [0.141, 0.513, 20.098], [-0.896, 4.098, 20.1], [-1.666, 1.02, 20.093], [-3.203, 6.406, 20.1], [-3.972, 3.329, 20.098], [1.412, 1.787, 20.098]]}}, {"contact_face": "(11-20)", "contact_strains_percent": [1.2, -1.8], "area_angstrom2": 88.8, "formula": "B89Nb48Si96", "electron_barrier_eV": 0.42, "hole_barrier_eV": 0.7, "interface_energy_J_per_m2": 1.84, "rough_electron_barriers_at_the_semiconductors_upper_and_lower_faces_from_the_field_in_its_middle_eV": [0.28, 0.56], "k_mesh": [6, 2, 1], "largest_force_eV_per_angstrom": 0.089, "relaxation_settled": true, "thickest_mixed_layer_angstrom": 0.9, "contact_atoms": 137, "contact_atoms_over_3.6_angstrom_from_the_semiconductors": 93, "structure_from_the_learned_potential": {"lattice_angstrom": [[3.846, 3.846, 0.0], [-11.539, 11.539, 0.0], [-3.476, 5.449, 36.291]], "species": ["Nb", "Nb", "Nb", "Nb", "B", "B", "B", "B", "Nb", "B", "B", "B", "B", "B", "B", "B", "B", "Nb", "B", "B", "Nb", "Nb", "Nb", "B", "B", "B", "B", "B", "B", "Nb", "Nb", "Nb", "B", "B", "B", "B", "Nb", "B", "B", "B", "B", "Nb", "Nb", "B", "Si", "Nb", "Si", "Si", "Si", "Si", "Si", "Si", "Si", "Si", "Si", "Si", "Si", "Si", "Si", "Si", "Si", "Si", "Si", "Si", "Si", "Si", "Si", "Si", "Si", "Si", "Si", "Si", "Si", "Si", "Si", "Si", "Si", "Si", "Si", "Si", "Si", "Si", "Si", "Si", "Si", "Si", "Si", "Si", "Si", "Si", "Si", "Si", "Si", "Si", "Si", "Si", "Si", "Si", "Si", "Si", "Si", "Si", "Si", "Si", "Si", "Si", "Si", "Si", "Si", "Si", "Si", "Si", "Si", "Si", "Si", "Si", "Si", "Si", "Si", "Si", "Si", "Si", "Si", "Si", "Si", "Si", "Si", "Si", "Si", "Si", "Si", "Si", "Si", "Si", "Si", "Si", "Si", "Si", "Si", "Si", "Si", "Nb", "Nb", "B", "B", "B", "Nb", "Nb", "B", "B", "B", "B", "B", "B", "B", "Nb", "Nb", "Nb", "B", "B", "B", "B", "Nb", "Nb", "B", "B", "B", "B", "B", "B", "Nb", "Nb", "Nb", "B", "B", "B", "B", "B", "B", "B", "B", "B", "B", "Nb", "Nb", "Nb", "Nb", "Nb", "Nb", "Nb", "Nb", "Nb", "Nb", "B", "B", "B", "B", "B", "B", "B", "B", "B", "B", "Nb", "Nb", "Nb", "Nb", "Nb", "B", "B", "B", "B", "B", "B", "B", "B", "B", "B", "Nb", "Nb", "Nb", "Nb", "Nb", "B", "B", "B", "B", "B", "B", "B", "B", "B", "B"], "cartesian_positions_angstrom": [[-5.749, 9.551, -15.031], [-8.064, 11.859, -15.009], [-3.433, 7.242, -15.004], [1.166, 2.624, -14.956], [-5.627, 11.981, -15.038], [-5.873, 7.112, -15.032], [-3.314, 9.676, -15.02], [-8.186, 9.42, -15.021], [-1.128, 4.927, -14.934], [-10.504, 11.733, -14.988], [-7.943, 14.292, -14.98], [-3.561, 4.791, -14.959], [1.293, 5.054, -14.942], [-1.002, 7.356, -14.958], [-1.274, 2.491, -14.935], [-6.253, 11.321, -13.492], [-5.251, 7.791, -13.49], [-3.83, 11.48, -13.491], [-3.972, 9.079, -13.463], [-7.528, 10.031, -13.462], [-6.128, 13.772, -13.458], [-1.517, 9.185, -13.448], [3.1, 4.524, -13.425], [-9.855, 12.369, -13.411], [-2.913, 5.462, -13.403], [-1.663, 6.736, -13.402], [-8.579, 13.644, -13.4], [0.662, 4.386, -13.349], [-0.605, 3.11, -13.344], [0.778, 6.852, -13.345], [-7.998, 11.811, -11.999], [-3.52, 7.311, -11.983], [-5.909, 7.142, -11.989], [-5.602, 11.978, -11.989], [-3.288, 9.791, -11.938], [-8.22, 9.334, -11.93], [-5.753, 9.56, -11.938], [-10.496, 11.711, -11.884], [-3.542, 4.932, -11.864], [1.341, 5.014, -11.84], [-7.839, 14.272, -11.845], [-1.149, 4.895, -11.822], [1.185, 2.559, -11.818], [-1.306, 2.446, -11.819], [-1.015, 7.438, -11.311], [3.053, 4.479, -10.378], [-7.817, 10.097, -10.085], [-3.664, 9.066, -10.078], [-7.795, 13.355, -10.004], [-3.576, 5.721, -9.978], [-0.774, 3.164, -9.924], [1.604, 2.034, -9.0], [-5.741, 9.599, -8.962], [-1.392, 5.647, -8.898], [1.254, 5.838, -8.761], [-5.635, 5.685, -8.761], [-5.814, 13.494, -8.738], [1.88, 3.902, -7.544], [-5.764, 7.687, -7.527], [-9.691, 11.639, -7.512], [-5.741, 11.507, -7.501], [-1.848, 7.598, -7.476], [-1.909, 3.839, -7.427], [-7.675, 7.685, -6.129], [-7.711, 11.552, -6.161], [-3.832, 3.861, -6.077], [-3.824, 7.678, -6.155], [-11.581, 11.555, -6.134], [0.008, 3.829, -6.099], [-7.693, 9.616, -4.76], [-7.693, 13.462, -4.76], [-3.846, 5.77, -4.76], [-3.846, 9.616, -4.76], [0.0, 1.923, -4.76], [0.0, 5.77, -4.76], [-5.77, 5.77, -3.4], [-5.77, 9.616, -3.4], [-1.923, 1.923, -3.4], [-1.923, 5.77, -3.4], [-9.616, 9.616, -3.4], [-9.616, 13.462, -3.4], [-5.77, 7.693, -2.04], [-5.77, 11.539, -2.04], [-1.923, 3.846, -2.04], [-1.923, 7.693, -2.04], [-9.616, 11.539, -2.04], [1.923, 3.846, -2.04], [-3.846, 3.846, -0.68], [-3.846, 7.693, -0.68], [-11.539, 11.539, -0.68], [0.0, 3.846, -0.68], [-7.693, 7.693, -0.68], [-7.693, 11.539, -0.68], [-3.846, 5.77, 0.68], [-3.846, 9.616, 0.68], [0.0, 1.923, 0.68], [0.0, 5.77, 0.68], [-7.693, 9.616, 0.68], [-7.693, 13.462, 0.68], [-1.923, 1.923, 2.04], [-1.923, 5.77, 2.04], [-9.616, 9.616, 2.04], [-9.616, 13.462, 2.04], [-5.77, 5.77, 2.04], [-5.77, 9.616, 2.04], [-1.923, 3.846, 3.4], [-1.923, 7.693, 3.4], [-9.616, 11.539, 3.4], [1.923, 3.846, 3.4], [-5.77, 7.693, 3.4], [-5.77, 11.539, 3.4], [-11.539, 11.539, 4.76], [0.0, 3.846, 4.76], [-7.693, 7.693, 4.76], [-7.693, 11.539, 4.76], [-3.846, 3.846, 4.76], [-3.846, 7.693, 4.76], [0.022, 1.912, 6.15], [-0.001, 5.769, 6.174], [-7.694, 9.615, 6.079], [-7.766, 13.472, 6.092], [-3.872, 5.779, 6.15], [-3.775, 9.606, 6.093], [-9.677, 9.639, 7.344], [-5.711, 9.588, 7.345], [-1.975, 5.823, 7.533], [1.973, 5.708, 7.536], [-9.618, 13.452, 7.59], [-5.77, 5.773, 7.594], [-5.77, 11.538, 8.615], [-1.925, 3.842, 8.786], [-5.897, 7.786, 8.861], [-9.485, 11.44, 8.86], [2.054, 3.796, 9.059], [-2.065, 7.733, 9.062], [-7.889, 8.341, 10.025], [-7.494, 10.884, 10.026], [-7.399, 14.31, 10.109], [-4.145, 8.76, 10.116], [0.032, 7.352, 10.121], [-0.039, 4.182, 10.122], [0.384, 1.53, 10.552], [-4.213, 6.156, 10.557], [-10.626, 11.288, 11.963], [-4.75, 7.933, 11.971], [-3.647, 4.376, 11.976], [2.283, 3.47, 11.972], [-2.276, 8.058, 11.978], [-0.195, 3.308, 11.976], [-9.427, 12.571, 11.989], [-5.947, 6.646, 11.996], [-1.398, 2.027, 12.002], [-2.443, 5.654, 12.008], [-8.288, 8.961, 11.996], [-7.08, 10.255, 11.996], [-6.967, 12.672, 12.037], [-4.561, 10.393, 12.042], [0.0, 5.766, 12.101], [-4.055, 8.571, 13.508], [-7.475, 14.493, 13.501], [-8.746, 13.213, 13.506], [-2.783, 9.851, 13.514], [-8.864, 10.764, 13.514], [-6.507, 8.453, 13.521], [-6.396, 10.893, 13.518], [-5.128, 12.169, 13.518], [0.522, 3.951, 13.529], [-0.52, 7.581, 13.535], [1.801, 5.232, 13.537], [-1.797, 6.3, 13.543], [-1.922, 3.843, 13.548], [0.372, 1.532, 13.564], [-4.211, 6.152, 13.572], [-7.042, 10.249, 15.073], [-8.328, 8.963, 15.073], [-4.724, 7.945, 15.095], [-10.652, 11.272, 15.081], [-9.364, 12.556, 15.084], [-6.012, 6.661, 15.097], [-0.128, 3.326, 15.094], [-3.719, 4.361, 15.102], [-2.434, 5.646, 15.109], [-1.413, 2.04, 15.1], [-6.931, 12.687, 15.067], [-4.593, 10.376, 15.075], [-2.299, 8.082, 15.099], [2.305, 3.451, 15.087], [-0.0, 5.77, 15.098], [-1.924, 3.848, 16.638], [-4.229, 6.159, 16.661], [-6.529, 8.458, 16.633], [-8.836, 10.756, 16.618], [0.389, 1.531, 16.641], [0.511, 3.969, 16.641], [-1.798, 6.284, 16.656], [-4.099, 8.589, 16.654], [-6.4, 10.887, 16.634], [-8.714, 13.189, 16.634], [1.794, 5.252, 16.642], [-0.515, 7.567, 16.653], [-2.816, 9.873, 16.656], [-5.12, 12.167, 16.633], [-7.43, 14.474, 16.633], [-0.003, 5.773, 18.192], [-2.31, 8.083, 18.212], [-4.607, 10.379, 18.21], [-6.906, 12.678, 18.185], [2.315, 3.454, 18.177], [-1.413, 2.048, 18.183], [-3.723, 4.361, 18.205], [-6.028, 6.668, 18.216], [-8.322, 8.961, 18.196], [-10.628, 11.266, 18.181], [-0.13, 3.331, 18.185], [-2.44, 5.644, 18.205], [-4.746, 7.949, 18.217], [-7.04, 10.243, 18.198], [-9.346, 12.547, 18.18], [-1.925, 3.85, 19.747], [-4.236, 6.157, 19.766], [-6.534, 8.455, 19.789], [-8.826, 10.752, 19.75], [0.392, 1.534, 19.726], [0.513, 3.972, 19.726], [-1.803, 6.285, 19.754], [-4.106, 8.587, 19.783], [-6.394, 10.882, 19.766], [-8.706, 13.192, 19.718], [1.795, 5.255, 19.719], [-0.52, 7.567, 19.757], [-2.823, 9.87, 19.781], [-5.112, 12.163, 19.761], [-7.424, 14.476, 19.726]]}, "structure_relaxed_in_r2scan": {"lattice_angstrom": [[3.846, 3.846, 0.0], [-11.539, 11.539, 0.0], [-3.462, 5.458, 36.317]], "species": ["Nb", "Nb", "Nb", "Nb", "B", "B", "B", "B", "Nb", "B", "B", "B", "B", "B", "B", "B", "B", "Nb", "B", "B", "Nb", "Nb", "Nb", "B", "B", "B", "B", "B", "B", "Nb", "Nb", "Nb", "B", "B", "B", "B", "Nb", "B", "B", "B", "B", "Nb", "Nb", "B", "Si", "Nb", "Si", "Si", "Si", "Si", "Si", "Si", "Si", "Si", "Si", "Si", "Si", "Si", "Si", "Si", "Si", "Si", "Si", "Si", "Si", "Si", "Si", "Si", "Si", "Si", "Si", "Si", "Si", "Si", "Si", "Si", "Si", "Si", "Si", "Si", "Si", "Si", "Si", "Si", "Si", "Si", "Si", "Si", "Si", "Si", "Si", "Si", "Si", "Si", "Si", "Si", "Si", "Si", "Si", "Si", "Si", "Si", "Si", "Si", "Si", "Si", "Si", "Si", "Si", "Si", "Si", "Si", "Si", "Si", "Si", "Si", "Si", "Si", "Si", "Si", "Si", "Si", "Si", "Si", "Si", "Si", "Si", "Si", "Si", "Si", "Si", "Si", "Si", "Si", "Si", "Si", "Si", "Si", "Si", "Si", "Si", "Nb", "Nb", "B", "B", "B", "Nb", "Nb", "B", "B", "B", "B", "B", "B", "B", "Nb", "Nb", "Nb", "B", "B", "B", "B", "Nb", "Nb", "B", "B", "B", "B", "B", "B", "Nb", "Nb", "Nb", "B", "B", "B", "B", "B", "B", "B", "B", "B", "B", "Nb", "Nb", "Nb", "Nb", "Nb", "Nb", "Nb", "Nb", "Nb", "Nb", "B", "B", "B", "B", "B", "B", "B", "B", "B", "B", "Nb", "Nb", "Nb", "Nb", "Nb", "B", "B", "B", "B", "B", "B", "B", "B", "B", "B", "Nb", "Nb", "Nb", "Nb", "Nb", "B", "B", "B", "B", "B", "B", "B", "B", "B", "B"], "cartesian_positions_angstrom": [[-5.758, 9.539, -15.045], [-8.076, 11.853, -15.009], [-3.446, 7.238, -15.029], [1.146, 2.622, -14.988], [-5.642, 11.974, -15.033], [-5.878, 7.1, -15.035], [-3.325, 9.665, -15.022], [-8.195, 9.42, -15.018], [-1.147, 4.906, -14.976], [-10.512, 11.728, -14.983], [-7.954, 14.286, -14.98], [-3.58, 4.79, -14.976], [1.279, 5.042, -14.958], [-1.019, 7.356, -14.967], [-1.284, 2.483, -14.948], [-6.272, 11.322, -13.471], [-5.247, 7.774, -13.476], [-3.833, 11.468, -13.523], [-3.982, 9.068, -13.45], [-7.54, 10.024, -13.442], [-6.139, 13.779, -13.452], [-1.54, 9.173, -13.463], [3.08, 4.517, -13.441], [-9.868, 12.363, -13.405], [-2.925, 5.452, -13.41], [-1.68, 6.719, -13.434], [-8.593, 13.643, -13.389], [0.634, 4.393, -13.355], [-0.613, 3.116, -13.356], [0.764, 6.834, -13.383], [-8.011, 11.824, -11.987], [-3.522, 7.274, -11.971], [-5.924, 7.132, -11.989], [-5.596, 11.97, -11.983], [-3.304, 9.789, -11.939], [-8.211, 9.313, -11.928], [-5.749, 9.547, -11.913], [-10.535, 11.718, -11.878], [-3.571, 4.911, -11.887], [1.331, 5.017, -11.849], [-7.866, 14.264, -11.849], [-1.159, 4.9, -11.841], [1.162, 2.567, -11.816], [-1.311, 2.441, -11.854], [-1.018, 7.419, -11.3], [3.01, 4.471, -10.361], [-7.807, 10.048, -10.091], [-3.66, 9.076, -10.085], [-7.768, 13.386, -9.992], [-3.582, 5.631, -9.966], [-0.827, 3.149, -9.945], [1.602, 2.066, -9.026], [-5.732, 9.605, -8.953], [-1.348, 5.633, -8.93], [1.257, 5.831, -8.69], [-5.641, 5.691, -8.755], [-5.797, 13.507, -8.727], [1.896, 3.885, -7.505], [-5.753, 7.694, -7.524], [-9.672, 11.659, -7.513], [-5.729, 11.512, -7.497], [-1.84, 7.588, -7.489], [-1.907, 3.865, -7.413], [-7.665, 7.686, -6.125], [-7.7, 11.556, -6.161], [-3.834, 3.871, -6.077], [-3.813, 7.678, -6.158], [-11.562, 11.55, -6.127], [0.008, 3.828, -6.09], [-7.693, 9.616, -4.76], [-7.693, 13.462, -4.76], [-3.846, 5.77, -4.76], [-3.846, 9.616, -4.76], [0.0, 1.923, -4.76], [0.0, 5.77, -4.76], [-5.77, 5.77, -3.4], [-5.77, 9.616, -3.4], [-1.923, 1.923, -3.4], [-1.923, 5.77, -3.4], [-9.616, 9.616, -3.4], [-9.616, 13.462, -3.4], [-5.77, 7.693, -2.04], [-5.77, 11.539, -2.04], [-1.923, 3.846, -2.04], [-1.923, 7.693, -2.04], [-9.616, 11.539, -2.04], [1.923, 3.846, -2.04], [-3.846, 3.846, -0.68], [-3.846, 7.693, -0.68], [-11.539, 11.539, -0.68], [0.0, 3.846, -0.68], [-7.693, 7.693, -0.68], [-7.693, 11.539, -0.68], [-3.846, 5.77, 0.68], [-3.846, 9.616, 0.68], [0.0, 1.923, 0.68], [0.0, 5.77, 0.68], [-7.693, 9.616, 0.68], [-7.693, 13.462, 0.68], [-1.923, 1.923, 2.04], [-1.923, 5.77, 2.04], [-9.616, 9.616, 2.04], [-9.616, 13.462, 2.04], [-5.77, 5.77, 2.04], [-5.77, 9.616, 2.04], [-1.923, 3.846, 3.4], [-1.923, 7.693, 3.4], [-9.616, 11.539, 3.4], [1.923, 3.846, 3.4], [-5.77, 7.693, 3.4], [-5.77, 11.539, 3.4], [-11.539, 11.539, 4.76], [0.0, 3.846, 4.76], [-7.693, 7.693, 4.76], [-7.693, 11.539, 4.76], [-3.846, 3.846, 4.76], [-3.846, 7.693, 4.76], [0.007, 1.91, 6.14], [-0.001, 5.769, 6.179], [-7.692, 9.616, 6.094], [-7.762, 13.471, 6.09], [-3.857, 5.783, 6.141], [-3.778, 9.607, 6.092], [-9.684, 9.624, 7.362], [-5.702, 9.606, 7.365], [-1.971, 5.852, 7.542], [1.969, 5.686, 7.543], [-9.633, 13.449, 7.562], [-5.756, 5.783, 7.568], [-5.77, 11.54, 8.663], [-1.925, 3.847, 8.768], [-5.886, 7.777, 8.841], [-9.503, 11.455, 8.832], [2.062, 3.748, 9.083], [-2.065, 7.786, 9.087], [-7.841, 8.374, 10.005], [-7.55, 10.872, 10.004], [-7.385, 14.335, 10.105], [-4.152, 8.741, 10.107], [0.052, 7.357, 10.118], [-0.054, 4.178, 10.115], [0.386, 1.562, 10.535], [-4.23, 6.126, 10.54], [-10.628, 11.316, 11.97], [-4.75, 7.91, 11.974], [-3.657, 4.365, 11.978], [2.287, 3.471, 11.973], [-2.282, 8.059, 11.979], [-0.188, 3.323, 11.974], [-9.428, 12.583, 11.963], [-5.95, 6.641, 11.971], [-1.372, 2.023, 11.984], [-2.472, 5.665, 11.987], [-8.264, 8.96, 11.995], [-7.106, 10.258, 11.994], [-6.966, 12.67, 12.008], [-4.56, 10.395, 12.016], [0.002, 5.766, 12.099], [-4.064, 8.578, 13.501], [-7.468, 14.49, 13.492], [-8.724, 13.209, 13.484], [-2.805, 9.859, 13.494], [-8.865, 10.776, 13.514], [-6.506, 8.444, 13.523], [-6.39, 10.884, 13.497], [-5.136, 12.18, 13.496], [0.522, 3.956, 13.521], [-0.52, 7.578, 13.524], [1.796, 5.252, 13.517], [-1.794, 6.283, 13.522], [-1.922, 3.843, 13.552], [0.383, 1.54, 13.565], [-4.225, 6.143, 13.572], [-7.041, 10.251, 15.07], [-8.33, 8.965, 15.07], [-4.728, 7.94, 15.087], [-10.648, 11.28, 15.076], [-9.362, 12.559, 15.076], [-6.016, 6.663, 15.089], [-0.124, 3.329, 15.094], [-3.724, 4.361, 15.102], [-2.435, 5.647, 15.1], [-1.412, 2.042, 15.094], [-6.925, 12.685, 15.079], [-4.605, 10.378, 15.088], [-2.301, 8.076, 15.112], [2.304, 3.454, 15.099], [-0.002, 5.763, 15.102], [-1.926, 3.844, 16.639], [-4.233, 6.156, 16.67], [-6.527, 8.454, 16.635], [-8.843, 10.76, 16.615], [0.384, 1.532, 16.642], [0.514, 3.972, 16.647], [-1.799, 6.283, 16.655], [-4.096, 8.585, 16.655], [-6.403, 10.891, 16.634], [-8.709, 13.195, 16.636], [1.796, 5.254, 16.646], [-0.516, 7.563, 16.657], [-2.82, 9.873, 16.656], [-5.121, 12.17, 16.633], [-7.434, 14.479, 16.638], [-0.006, 5.769, 18.208], [-2.311, 8.074, 18.222], [-4.613, 10.38, 18.213], [-6.908, 12.682, 18.192], [2.31, 3.456, 18.19], [-1.409, 2.05, 18.196], [-3.723, 4.359, 18.213], [-6.022, 6.668, 18.22], [-8.322, 8.962, 18.202], [-10.626, 11.278, 18.189], [-0.125, 3.33, 18.198], [-2.44, 5.644, 18.212], [-4.748, 7.944, 18.223], [-7.041, 10.249, 18.202], [-9.351, 12.549, 18.189], [-1.924, 3.85, 19.772], [-4.236, 6.153, 19.773], [-6.533, 8.458, 19.801], [-8.834, 10.755, 19.759], [0.392, 1.536, 19.746], [0.514, 3.979, 19.747], [-1.802, 6.284, 19.77], [-4.1, 8.583, 19.788], [-6.399, 10.89, 19.772], [-8.709, 13.193, 19.732], [1.796, 5.26, 19.742], [-0.517, 7.564, 19.775], [-2.824, 9.868, 19.788], [-5.111, 12.165, 19.768], [-7.426, 14.48, 19.737]]}}], "notes_on_the_results": {"notes": ["the search could add or remove atoms at the chemical potentials given, as if from a reservoir, and the interface energy includes what that gained; had the two crystals been their only source, with pure elements left over, the same cells would give 2.52 J/m², or less if those elements reacted in turn"]}, "run_times": ["structure search with the learned potential PET-MAD, 6 runs (112 to 238 atoms): 553 to 1,136 s each on 16 vCPUs (AMD EPYC, Intel Xeon).", "r²SCAN relaxation in our DFT code, 3 runs (112 to 233 atoms): 223 to 304 s each on 16 vCPUs (AMD EPYC, Intel Xeon).", "r²SCAN single point in our DFT code (193 atoms): 585 s on 16 vCPUs (AMD EPYC).", "r²SCAN single point in our DFT code, 2 runs (112 to 233 atoms): 98 to 218 s each on 16 vCPUs (Intel Xeon)."]}